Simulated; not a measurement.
{"formula": "Zr5ZnSi3", "space_group": "P6_3/mcm", "property": "orbital make-up of the electronic states", "method": {"name": "r²SCAN, with Löwdin's projections of the states", "program": "our DFT code", "known_error": "In our tests on 61 crystals, our DFT code and VASP agreed within 0.05 eV on a centre and 1 point on a share nine times in ten, but another choice of orbitals often changes a share by 10 to 60% of itself, and typically moves a centre by 0.1 eV, or by 0.3 for an early metal's d and 0.7 for a metal's p."}, "notes": ["Our DFT code projects the states on free atoms' orbitals, made orthogonal by Löwdin's method, and our own script averages over energy, so counts and shares are approximate.", "A shell's centre is the mean energy of the middle 80% of its filled states, over all its element's atoms, and its marks are the means around their 10% and 90% points. Its count includes its share of the bonds, so a formally empty shell has one too.", "In our tests against measurement (in arXiv:1505.05245 and arXiv:2007.11150), r²SCAN put the d states of Zn and Cd 1.6 to 3.2 eV too high.", "Energies are from the Fermi level, and states are counted down to −17 eV. A shell may have gaps between its marks, so its centre is a mean and needn't be a level. Weight in a distant band can pull a mark far out, and the centre too.", "Densities of states are of both spins, and are converged to about 5%, except beside narrow peaks and in dips. Those at the Fermi level are averaged over about 0.1 eV, so beside a steep edge they take in its tail.", "The rest of the states lies in shells that aren't named, such as most elements' outer s, or in no orbital, as between the atoms. Most metals' empty p shells aren't projected on, so their neighbours' counts and shares take in part of that weight."], "values": {"filled_shells": {"Zr 4d": {"electrons_per_atom": 3.3, "centre_eV": -1.88, "lower_mark_eV": -5.6, "upper_mark_eV": -0.3}, "Zn 3d": {"electrons_per_atom": 9.9, "centre_eV": -7.61, "lower_mark_eV": -7.9, "upper_mark_eV": -7.4}, "Si 3p": {"electrons_per_atom": 3.0, "centre_eV": -2.65, "lower_mark_eV": -4.5, "upper_mark_eV": -1.2}}, "states_at_the_fermi_level_per_eV_per_atom": 0.75, "mean_states_per_eV_per_atom_in_ranges_from_the_fermi_level": {"−1.5 to 0 eV": 0.69, "−0.3 to 0 eV": 0.68, "0 to 0.3 eV": 0.65, "0 to 1.5 eV": 0.46}, "shares_at_the_fermi_level_percent": {"Zr 4d": 82, "Si 3p": 8, "the rest": 10}, "states_at_the_fermi_level_per_eV_per_atom_of_its_element": {"Zr 4d": 1.11, "Zn 3d": 0.013, "Si 3p": 0.17}}, "structure": {"cell": {"a": 8.203, "c": 5.669}, "sites": [["Zr", "4d", "1/3", "2/3", 0], ["Zr", "6g", 0.2798, 0, 0.25], ["Zn", "2b", 0, 0, 0], ["Si", "6g", 0.6208, 0, 0.25]], "relaxed_in": "r²SCAN", "starting_structure": "a guess, made by putting other elements into another crystal's structure, and relaxing or resizing it with learned potentials"}, "ground_state": {"method": "r²SCAN", "program": "our DFT code", "energy_above_hull_meV_per_atom": 99, "magnetic_order": "none"}, "notes_on_the_results": {"notes": ["Within 1.5 eV of the Fermi level the density of states, per eV and atom and averaged over about 0.1 eV, is highest (0.91) at −0.65 eV. Within 1.5 eV of the Fermi level it is lowest (0.33) at +0.55 eV."]}, "run_times": {"this_property": ["Our DFT code, r²SCAN single point with density of states (18 atoms, 150 k-points, 1,200-point k-mesh for the density of states): 65 s on 16 vCPUs (Intel Xeon)."]}}